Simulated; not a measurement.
{"formula": "TiIrPtGa", "space_group": "I-4m2", "property": "electric field gradients and quadrupole couplings", "method": {"name": "r²SCAN", "program": "dft", "known_error": "These runs use's own PAW data, which differ from the ground state's."}, "notes": ["The gradients are for atoms at rest. Vzz is the tensor's principal value of largest size. A coupling is the size of eQVzz/h, for the isotope's tabulated quadrupole moment Q (Stone, IAEA, INDC(NDS)-0833, 2021).", "Spin–orbit coupling is left out, which can move the gradients at and beside Ir and Pt. In our tests it moved some heavy elements' by next to nothing, and Bi's in Bi₂Se₃ by over half.", "We haven't compared a gradient at Pt with measurement, so the known error doesn't cover it."], "caution": "Some of these results are doubtful; see the notes after them.", "values": {"sites": {"Ti": {"Vzz_1e21_V_per_m2": -1.62, "asymmetry": 0.0, "isotope": "49Ti", "quadrupole_coupling_size_MHz": 9.66, "highest_NQR_line_MHz": 2.07}, "Ir": {"Vzz_1e21_V_per_m2": -4.3, "asymmetry": 0.0, "Vzz_axis": "along c", "isotope": "191Ir", "quadrupole_coupling_size_MHz": 84.9, "highest_NQR_line_MHz": 42.4}, "Pt": {"Vzz_1e21_V_per_m2": 4.58, "asymmetry": 0.0}, "Ga": {"Vzz_1e21_V_per_m2": 1.96, "asymmetry": 0.0, "isotope": "69Ga", "quadrupole_coupling_size_MHz": 8.09, "highest_NQR_line_MHz": 4.05}}}, "structure": {"cell": {"a": 3.978, "c": 7.369}, "sites": [["Ti", "2a", 0, 0, 0], ["Ir", "2c", 0, 0.5, 0.25], ["Pt", "2d", 0, 0.5, 0.75], ["Ga", "2b", 0, 0, 0.5]], "relaxed_in": "r²SCAN", "starting_structure": "a calculated one from the Alexandria database"}, "ground_state": {"method": "r²SCAN", "program": "dft", "energy_above_hull_meV_per_atom": 0, "magnetic_order": "none"}, "notes_on_the_results": {"notes": ["By Löwdin's projections in the DFT code, Ir's d orbitals hold 8.06 electrons, and dxy + dx²−y² − (dxz + dyz)/2 − dz² is −0.08, with z along the axis of Vzz. These counts move charge from anions to cations, so they compare only between sites with like neighbours, and to about 0.03 electron. A positive imbalance makes Vzz more positive, but uneven p orbitals, which aren't counted, often outweigh it.", "The gradient at Pt is what is left of large parts that cancel.", "The gradient at Ir is less sure than the known error says.", "At Ti, Pt and Ga, a coarser mesh of k-points may change the gradient by up to a quarter, or by 0.04 × 10²¹ V/m² where it is small."]}, "run_times": {"this_property": ["r²SCAN single point with electric field gradients (4 atoms, 18,000 k-points): 2.5 min on 4 vCPUs (Intel Xeon).", "r²SCAN single point with electric field gradients on a coarser k-mesh as a check (4 atoms, 6,912 k-points): 51 s on 4 vCPUs (Intel Xeon).", "r²SCAN single point (4 atoms, 3,456 k-points): 34 s on 4 vCPUs (AMD EPYC).", "Together these used 16 vCPU-minutes."]}}